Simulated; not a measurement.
{"formula": "TlBS3", "space_group": "P2_1/c", "property": "Seebeck coefficient against doping and temperature", "of": {"carriers": "holes"}, "method": {"name": "Boltzmann equation at a constant relaxation time, on r²SCAN's bands with spin–orbit coupling", "program": "The DFT code and BoltzTraP2 26.3.1", "known_error": "In our only tests with gaps over 1 eV in r²SCAN, on three oxides and TiCoSb, whose gaps reach 2.2 eV, it fell short of all 14 measured coefficients, typically by a third. Our checks add no k-points between the lines that a note describes, so a value can occasionally be off by several times what they show, above all where many bands cross near an edge, as in a supercell."}, "notes": ["Each mass is that of one parabolic band with as many holes and the same conductivity or Seebeck coefficient.", "The values without an axis are for grains of all orientations side by side. In so low a symmetry the axes are the conductivity's principal ones, which are found anew at each doping and temperature.", "While one sign of carrier conducts, the coefficient depends on how the relaxation time changes with energy, and not on its length. The second set of values has scattering in proportion to the density of states, which in doped crystals missed measurements by more, nearly always falling short, and sometimes had the wrong sign.", "The highest power factor is sought among the dopings of 10¹⁷ to 10²¹ per cm³ that give the coefficient the carriers' own sign, and leave the Fermi level within 0.5 eV of the gap.", "Doping only moves the Fermi level in the static crystal's bands, which is crude at 10²¹ per cm³. Phonon drag and polarons are left out, and whether the crystal can be so doped or so heated isn't calculated.", "The remaining notes are on the crystal's structure and ground state.", "The gap in r²SCAN is typically 20 to 30% too narrow, by our tests.", "With spin–orbit coupling a gap in r²SCAN is usually too narrow, so it needn't be nearer the real one than the gap without."], "structure": {"cell": {"a": 6.954, "b": 11.937, "c": 5.796, "beta": 113.43}, "sites": [["Tl", "4e", 0.2485, 0.087, 0.2737], ["B", "4e", 0.1997, 0.7298, 0.1416], ["S", "4e", 0.0347, 0.6967, 0.7973], ["S", "4e", 0.31, 0.5962, 0.3299], ["S", "4e", 0.4441, 0.6816, 0.6694]], "relaxed_in": "r²SCAN", "starting_structure": "a measured one from the Crystallography Open Database"}, "values": {"net_doping_per_cm3": [1e+18, 1e+19, 1e+20, 1e+21], "seebeck_coefficient_microvolt_per_K": {"300 K": [561, 364, 177, 51], "600 K": [653, 455, 261, 99], "900 K": [710, 512, 316, 139]}, "seebeck_coefficient_with_scattering_by_density_of_states_microvolt_per_K": {"300 K": [514, 317, 133, 9], "600 K": [595, 397, 203, 33], "900 K": [645, 447, 251, 68]}, "seebeck_coefficient_by_axis_microvolt_per_K": {"best conducting": {"300 K": [559, 362, 176, 52], "600 K": [651, 453, 260, 96], "900 K": [706, 508, 312, 134]}, "second": {"300 K": [554, 356, 169, 56], "600 K": [642, 444, null, 110], "900 K": [null, 528, null, 148]}, "third": {"300 K": [577, 380, 190, null], "600 K": [670, 472, 277, null], "900 K": [704, 506, null, null]}}, "conductivity_over_relaxation_time_1e18_per_ohm_m_s": {"300 K": [0.018, 0.18, 1.7, 13], "600 K": [0.015, 0.15, 1.5, 12], "900 K": [0.012, 0.12, 1.2, 9.5]}, "conductivity_over_relaxation_time_by_axis_1e18_per_ohm_m_s": {"best conducting": {"300 K": [0.029, 0.29, 2.8, 22], "600 K": [0.025, 0.25, 2.4, 19], "900 K": [0.02, 0.2, 1.9, 15]}, "second": {"300 K": [0.014, 0.14, 1.3, 9.5], "600 K": [0.011, 0.11, null, 8.4], "900 K": [null, 0.085, 0.83, 7.1]}, "third": {"300 K": [0.01, 0.1, 1.0, null], "600 K": [0.0098, 0.098, 0.97, null], "900 K": [0.0084, 0.084, 0.81, null]}}, "undoped_seebeck_coefficient_microvolt_per_K": {"900 K": -273}, "undoped_seebeck_coefficient_with_scattering_by_density_of_states_microvolt_per_K": {"900 K": -393}, "undoped_seebeck_coefficient_by_axis_microvolt_per_K": {"best conducting": {"900 K": -176}, "second": {"900 K": -587}, "third": {"900 K": -16}}, "undoped_conductivity_over_relaxation_time_1e18_per_ohm_m_s": {"900 K": 7.9e-05}, "undoped_conductivity_over_relaxation_time_by_axis_1e18_per_ohm_m_s": {"best conducting": {"900 K": 8.6e-05}, "second": {"900 K": 8.3e-05}, "third": {"900 K": 6.8e-05}}, "undoped_carriers_of_each_sign_per_cm3": {"900 K": 2500000000000000.0}, "fermi_level_below_the_valence_band_top_eV": {"300 K": [-0.11, -0.04, 0.03, 0.18], "600 K": [-0.27, -0.15, -0.02, 0.16], "900 K": [-0.46, -0.28, -0.1, 0.12]}, "conductivity_mass_in_electron_masses": {"300 K": [1.6, 1.6, 1.6, 2.1], "600 K": [1.8, 1.9, 1.9, 2.4], "900 K": [2.3, 2.3, 2.4, 3.0]}, "seebeck_mass_in_electron_masses": {"300 K": [1.7, 1.7, 1.7, 1.7], "600 K": [1.7, 1.7, 1.7, 1.8], "900 K": [1.8, 1.8, 1.8, 1.8]}, "highest_power_factor_over_relaxation_time_1e10_W_per_m_K2_s": {"300 K": 5.6, "600 K": 13, "900 K": 19}, "doping_at_that_power_factor_per_cm3": {"300 K": 2e+20, "600 K": 4e+20, "900 K": 7e+20}, "seebeck_coefficient_at_that_power_factor_microvolt_per_K": {"300 K": 139, "600 K": 156, "900 K": 168}, "gap_of_these_bands_eV": 1.84}, "ground_state": {"method": "r²SCAN", "program": "dft", "energy_above_hull_meV_per_atom": 8, "magnetic_order": "none"}, "notes_on_the_results": {"notes": ["The bands have a gap of 1.84 eV, against a gap of 1.95 eV without spin–orbit coupling.", "Within 0.3 eV of their top, the valence bands have maxima at Γ (one valley) and at a point near k = (0.12, 0, −0.37) (2 valleys, 0.28 eV lower). Here k is in the reciprocal axes of the conventional cell. Valleys with a barrier of under 15 meV between them count as one. Where two bands cross, the interpolation can make the crossing look like a valley.", "The sums count the calculated bands' states within 1.2 eV of the band edges, with BoltzTraP2's limit on the Fermi function's argument (fd._FD_XMAX) set to 60. For the second set, our script finds the mean squared velocity at each energy in bins of 0.005 meV, on up to eight randomly shifted k-meshes.", "BoltzTraP2 interpolated the bands from 1,107 k-points that symmetry leaves distinct, and misses further points near the edges by about 1 meV. The crystal's lattice planes lie up to 11.9 Å apart, so each k-point near a band edge was put on a line of 16 across the zone, at right angles to those planes. As a check, the sums were repeated with lines of half as many, and with a Fourier series that is smoother from one line to the next, each time with other random shifts. That changes the given tables of Seebeck coefficients and conductivities by 5% or less, with a coefficient's size taken as at least 86 μV/K and at most 500. Any that it changes by over 5%, or doesn't give, is null, as is an axis's coefficient wherever its conductivity is. So is any mass or power factor that rests on one, or itself changes by over 10%, or whose best doping isn't settled.", "The undoped values hang on the gap, and the coefficient above all on the assumption that electrons and holes have the same relaxation time. At 900 K they hold only for a perfect crystal, since a real one's defects can outnumber so few carriers. At 300 and 600 K so few carriers cross the gap that they aren't given."]}, "run_times": {"this_property": ["r²SCAN+SOC single point with band energies, 3 runs (20 atoms, 24 k-points): from 33 s (bands at 38 k-points) to 91 s (bands at 162 k-points) on 16 vCPUs, summing to 3.1 min.", "r²SCAN+SOC single point with band energies, 4 runs (20 atoms, 24 k-points): from 2.5 min to 4.4 min (both of those: bands at 221 k-points) on 16 vCPUs (Intel Xeon), summing to 14 min.", "BoltzTraP2, band interpolation and Boltzmann transport, 3 runs (20 atoms, 13 bands): from 16 s (593 irreducible k-points) to 20 s (1,107 irreducible k-points) on 4 vCPUs (AMD EPYC), summing to 56 s.", "BoltzTraP2, band interpolation and search for valleys (20 atoms, 13 bands, 230 irreducible k-points): 2 s on 4 vCPUs (AMD EPYC).", "Together these used 4.6 vCPU-hours."]}}